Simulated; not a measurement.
{"series": "In adatoms on faces of Pt", "what_changes": "the face", "about": "These values are gathered from the members' own records, and the series may have further members that aren't given here. A pair of members is compared in the methods that have both. The methods disagree on it if two put it in opposite orders, each by more than any stated margin, and it's otherwise too close to tell if one is within that margin. Signs are counted likewise. A percentage is null where the mean size is within the margin. Agreement between methods doesn't show that they're right.", "quantities": [{"quantity": "barrier for hopping, in the easiest direction, in eV", "methods_and_checks": ["Plane-wave PAW in the DFT code. Sites and paths were searched on a learned potential that was corrected to each member's first method, and were converged in every semilocal one, while any hybrid's values are single points. A barrier for hopping is the highest saddle on the lowest route that was found from the adatom's lowest site to a copy of it, less that site's energy. On flat faces, mostly of metals, r²SCAN+rVV10's barriers have a median error of 26% against 87 measurements, which misses our mark of 20%."], "members": [{"member": "Pt(100)", "r²SCAN+rVV10": 0.689, "PBEsol": 0.681, "RPBE": 0.484}, {"member": "Pt(111)", "note": "Its own record lists a doubt.", "r²SCAN+rVV10": 0.107, "PBEsol": 0.103, "RPBE": 0.072}], "agreement": {"margin": 0.02, "all methods": {"on_each_member's_sign": {"agree": 2, "disagree": 0}, "on_each_pair's_order": {"agree": 1, "disagree": 0}}, "PBEsol against r²SCAN+rVV10": {"on_each_member's_sign": {"agree": 2, "disagree": 0}, "on_each_pair's_order": {"agree": 1, "disagree": 0}, "mean_difference": -0.006, "mean_absolute_difference_as_percent_of_the_mean_size": 1.5, "mean_absolute_difference_in_changes_between_members_as_percent_of_their_mean_size": 0.7}, "RPBE against r²SCAN+rVV10": {"on_each_member's_sign": {"agree": 2, "disagree": 0}, "on_each_pair's_order": {"agree": 1, "disagree": 0}, "mean_difference": -0.12, "mean_absolute_difference_as_percent_of_the_mean_size": 30.2, "mean_absolute_difference_in_changes_between_members_as_percent_of_their_mean_size": 29.2}}}, {"quantity": "adsorption energy, in eV", "methods_and_checks": ["Plane-wave PAW in the DFT code. Sites and paths were searched on a learned potential that was corrected to each member's first method, and were converged in every semilocal one, while any hybrid's values are single points. An adsorption energy is from the clean slab and the free atom, and is negative where the atom binds. Against 26 measured adsorption energies of metal atoms, nearly all on metals, r²SCAN+rVV10's median error is 26% (0.53 eV; always guessing the measured median gives 15%), and it binds too strongly in 21. That misses our mark of 10%."], "members": [{"member": "Pt(100)", "r²SCAN+rVV10": -4.857, "PBEsol": -4.73, "RPBE": -3.742}, {"member": "Pt(111)", "note": "Its own record lists a doubt.", "r²SCAN+rVV10": -4.174, "PBEsol": -4.049, "RPBE": -3.261}], "agreement": {"margin": 0.02, "all methods": {"on_each_member's_sign": {"agree": 2, "disagree": 0}, "on_each_pair's_order": {"agree": 1, "disagree": 0}}, "PBEsol against r²SCAN+rVV10": {"on_each_member's_sign": {"agree": 2, "disagree": 0}, "on_each_pair's_order": {"agree": 1, "disagree": 0}, "mean_difference": 0.126, "mean_absolute_difference_as_percent_of_the_mean_size": 2.8, "mean_absolute_difference_in_changes_between_members_as_percent_of_their_mean_size": 0.3}, "RPBE against r²SCAN+rVV10": {"on_each_member's_sign": {"agree": 2, "disagree": 0}, "on_each_pair's_order": {"agree": 1, "disagree": 0}, "mean_difference": 1.01, "mean_absolute_difference_as_percent_of_the_mean_size": 22.5, "mean_absolute_difference_in_changes_between_members_as_percent_of_their_mean_size": 29.6}}}]}